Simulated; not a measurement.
{"formula": "Tb3Au3Sb4", "space_group": "I-43d", "property": "large polarons", "method": {"name": "r²SCAN, by Fröhlich's model and Feynman's solution of it, from the band masses, the Born charges and the vibrations at Γ", "program": "our DFT code", "known_error": "In our tests on six simple semiconductors and halides, the electrons' coupling lay within 20% of the value that follows from measurements in five (listed by Devreese, arXiv:cond-mat/0004497) and was half of it in CuCl (whose measured phonon we took from memory), and holes, edges of d or f bands and compounds of Pb, Bi or Po weren't tested; none of those tests used our PAW files with 4f in the core."}, "notes": ["Spin–orbit coupling is left out. Where an edge is made of the levels of Au or Sb, other than s levels, it can change that carrier's mass severalfold, and the other values change with the mass.", "With 4f held in the core, the band edges are those of the other electrons, and the real crystal may have a 4f level between them.", "Masses are in electron masses, at the polar phonons' energy from each band edge, and α is the Fröhlich coupling. The model leaves out short-range forces, which can trap a carrier whatever its α.", "Here k is in the reciprocal vectors of the cell that is given.", "The remaining notes are on the crystal's structure and ground state.", "Tb is calculated as trivalent, with its 4f electrons held in the core, so their moment and levels are left out. Its PAW file is pslibrary's, regenerated with an added f projector that was set by agreement with VASP.", "The ground state's values with spin–orbit coupling are our DFT code's without it, plus the changes that VASP finds in r²SCAN, since our DFT code can't add it with our PAW files that hold 4f electrons in the core."], "caution": "Some of these results are doubtful; see the notes after them.", "structure": {"cell": {"a": 9.904}, "sites": [["Tb", "12a", 0.375, 0, 0.25], ["Au", "12b", 0.875, 0, 0.25], ["Sb", "16c", 0.0871, 0.0871, 0.0871]], "relaxed_in": "r²SCAN", "starting_structure": "a calculated one from the Open Quantum Materials Database"}, "values": {"electron_frohlich_coupling": 0.188, "electron_polaron_binding_meV": 2.4, "electron_polaron_mass_m_e": 0.28, "hole_frohlich_coupling": 0.347, "hole_polaron_binding_meV": 4.4, "hole_polaron_mass_m_e": 0.91, "mean_longitudinal_polar_phonon_meV": 13}, "ground_state": {"method": "r²SCAN", "program": "our DFT code", "energy_above_hull_meV_per_atom": 0, "magnetic_order_without_4f_moments": "none"}, "notes_on_the_results": {"notes": ["ε∞ is 22.85 and ε₀ is 30.4, and 1/ε∞ − 1/ε₀, as a mean over directions, is 0.0109. The longitudinal polar modes that screen most lie between 6 and 16 meV.", "Electrons, at Γ: the conductivity mass is 0.27, and α uses ⟨√m⟩² = 0.27, over 2 bands. Summed over the polar modes, α is 0.19, and with a mean phonon of 13 meV the length √(ħ/2mω) is 33.7 Å. The polaron is bound by 2.4 meV, and its mass is 0.28. Another valley at a point near k = (0.56, 0, 0), 0.14 eV further from the gap, is left out.", "Holes, at a point near k = (0.29, 0.29, 0): the conductivity mass is 0.86, and α uses ⟨√m⟩² = 0.91. Summed over the polar modes, α is 0.35, and with a mean phonon of 13 meV the length √(ħ/2mω) is 18.3 Å. The polaron is bound by 4.4 meV, and its mass is 0.91.", "With so narrow a calculated gap, ε∞ and a light band's mass can be far off, and the polarons' values with them.", "The remaining notes are on the crystal's structure and ground state.", "Without spin–orbit coupling, a narrow gap in r²SCAN of a compound of Sb, Te, Hg or Tl can be too wide as well as too narrow."]}, "run_times": {"this_property": ["Our DFT code, r²SCAN DFPT Γ-point phonons, permittivity and Born charges with their ground state (20 atoms, 4×4×4 k-mesh, 8×8×8 k-mesh for the field's response in a reduced basis): 17 min on 16 vCPUs (Intel Xeon).", "Our DFT code, r²SCAN single point with band energies, 2 runs (20 atoms, 4×4×4 k-mesh): 67 s (bands at 92 k-points) and 2.2 min (bands at 49 k-points) on 16 vCPUs (Intel Xeon).", "Our DFT code, r²SCAN single point with band energies, 4 runs (20 atoms, 4×4×4 k-mesh): from 28 s (bands at 1 k-point) to 61 s (bands at 12 k-points) on 4 vCPUs (Intel Xeon), summing to 2.7 min.", "Together these used 5.7 vCPU-hours."]}}